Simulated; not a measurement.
{"formula": "BiIrS", "space_group": "P2_13", "property": "point defect", "of": {"defect": "F on S's site"}, "method": {"name": "r²SCAN supercell at one k-point, searched from several starting structures in PBEsol, corrected for its size, and set against HSE06's band edges", "program": "VASP 6.6.1, with our DFT code for the band edges and the permittivity, and pydefect 0.10.1 for the correction", "known_error": "Twenty donors' levels were 0.15 eV from measured ones on average, but the seven deeper than 0.1 eV were 0.4 off and the worst 1.4; formation energies were 0.5 eV off for Schottky and Frenkel pairs, nearly all in halides, and a like calculation of neutral oxygen vacancies was 0.8 eV off."}, "notes": ["Charges from +1 to −1 were calculated, in a supercell of 48 atoms whose images lie 10.7 Å apart. There, at one mean-value k-point, away from Γ, VASP relaxed nine defect structures with PBEsol, and then, with r²SCAN, the best at each charge that the defect held. A relaxation stops, often at its first step in the second functional, once it is predicted to gain under 4 meV more in the first or 8 meV in the second, and that gain is counted. One that runs out of steps may have up to 50 meV left. The size correction (after Kumagai and Oba) uses a static permittivity of 26.", "This method has missed carriers that trap themselves on low-spin Co in its oxides, so it may miss one on Ir here, and a level near a band edge may in truth be deeper.", "F₂ is taken as no richer than at 1000 K and 1 bar, and all else is at 0 K.", "The remaining notes are on the crystal's structure and ground state.", "Without spin–orbit coupling, the gap in r²SCAN of a compound of Pb, Bi or Po can be far wider than the real one, as it is in PbTe and Bi₂Te₃.", "With spin–orbit coupling a gap in r²SCAN is usually too narrow, so it needn't be nearer the real one than the gap without."], "caution": "Some of these results are doubtful; see the notes after them.", "values": {"host_band_gap_eV": 1.4, "stable_charges": [1, 0, -1], "transition_levels": [{"charges": "+1/0", "above_valence_band_eV": 1.17, "below_conduction_band_eV": 0.23}, {"charges": "0/-1", "above_valence_band_eV": 1.21, "below_conduction_band_eV": 0.19}], "formation_energy_with_fermi_level_at_valence_band_top_eV": {"+1": 1.42, "0": 2.59, "-1": 3.8}, "formation_energy_with_fermi_level_in_mid_gap_eV": 2.12, "growth_for_these_energies": {"favours_the_defect": "most", "chemical_potentials_from_elements_at_0_K_eV": {"F": -3.45, "S": -0.94}, "in_equilibrium_with": ["elemental Ir", "solid IrBi₂ from the Materials Project", "solid BiF₃ from the Materials Project"]}, "unpaired_electrons": {"+1": 0, "0": 1, "-1": 0}}, "structure": {"cell": {"a": 6.185}, "sites": [["Bi", "4a", 0.3711, 0.3711, 0.3711], ["Ir", "4a", 0.0217, 0.0217, 0.0217], ["S", "4a", 0.6175, 0.6175, 0.6175]], "relaxed_in": "r²SCAN", "starting_structure": "a calculated one from the Materials Project"}, "ground_state": {"method": "r²SCAN", "program": "our DFT code", "energy_above_hull_meV_per_atom": 0, "magnetic_order": "none"}, "notes_on_the_results": {"notes": ["Aligned by the mean electrostatic potential, HSE06's valence-band top lies 0.31 eV below r²SCAN's, and its conduction-band bottom 0.15 eV above r²SCAN's, whose gap is 0.94 eV with the supercell's settings. These values leave out spin–orbit coupling, which narrows the ground state's gap by 0.18 eV. Unless it is said below, a deep level stays put while those edges move, so its depth changes by that edge's shift.", "At a charge of 0 the electron has a wide orbital made of the band's own states, so that electron's energy is counted from the conduction-band bottom, and moves with it from r²SCAN to HSE06.", "At a charge of +1, it has 1 Bi at 2.30 Å and 3 Ir at 2.61 to 2.73 Å, where S had 3 Ir at 2.46 Å and 1 Bi at 2.64 Å, and lies 0.3 Å off the site. At a charge of 0, with one unpaired electron and 60% of the atoms' spin on eight Ir, it has 1 Bi at 2.29 Å and 3 Ir at 2.56 to 2.78 Å, where S had 3 Ir at 2.46 Å and 1 Bi at 2.64 Å, and lies 0.4 Å off the site. At a charge of −1, it has 3 Ir at 2.43 to 2.59 Å and 1 Bi at 2.78 Å, where S had 3 Ir at 2.46 Å and 1 Bi at 2.64 Å, and lies 0.5 Å off the site.", "The following capture's numbers are only for information, and aren't settled, since a carrier has a wide orbital, which so small a cell confines. At a charge of 0 the defect can capture a hole from the valence-band top, which frees 1.17 eV. The atoms then move, by 1.1 amu^½ Å in mass-weighted distance, and give 0.05 eV to phonons, so the emission peaks at 1.12 eV. Of that relaxation, 0.02 eV is the correction for the cell's size, mostly for the ions' polarisation beyond it. The motion and its forces are only those within the cell. They relax too little within the cell for the phonons' energy to be told from noise, but by a classical estimate the band is 0.12 eV wide at half its height at 300 K. As it came, that energy is 23 meV, for a Huang–Rhys factor of 2.2, which is only for information. The two states' parabolas cross 6.1 eV up, which is the classical barrier to capture without light. Any error in HSE06's gap passes into these energies.", "The charge 0 is stable by only 0.02 eV, which is within this method's error, so it may not be stable at all. Only the nearest neighbours are listed, so longer bonds may be left out."]}, "run_times": {"this_property": ["Our DFT code, r²SCAN single point (12 atoms, 54 k-points): 10 s on 4 vCPUs (AMD EPYC).", "Our DFT code, HSE06 single point with band energies (12 atoms, 54 k-points, bands at 4 k-points): 89 s on 16 vCPUs (AMD EPYC).", "Our DFT code, r²SCAN single point with band energies (12 atoms, 5×5×5 k-mesh, bands at 4 k-points): 10 s on 4 vCPUs (AMD EPYC).", "Our DFT code, r²SCAN DFPT Γ-point phonons, permittivity and Born charges with their ground state (12 atoms, 5×5×5 k-mesh, further k-points of its own for the field's response): 46 s on 16 vCPUs (AMD EPYC).", "pydefect, finite-size charge corrections, 10 runs: 2 to 3 s each on 4 vCPUs (Intel Xeon), summing to 22 s.", "Its runs, timed or not, include those on the perfect crystal, and any on an element, but not those behind its hull of competing phases."]}}